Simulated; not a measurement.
{"formula": "CaZnSi", "space_group": "Pnma", "property": "optical response and colour of a metal", "method": {"name": "r²SCAN", "program": "dft", "known_error": "In our tests on 21 metals, its reflectance near 633 nm missed the measured one by 4 percentage points in the median, but by 19 to 28 in copper, TiN and AuAl₂, and in an earlier test by 38 in VN."}, "notes": ["The spectrum is that of independent particles, without local fields or spin–orbit coupling. The free electrons' damping isn't calculated, but taken as 0.1 eV. The transitions between bands are smeared by 0.1 eV, and their lifetimes, which would smooth peaks and dips, are left out.", "A reflectance is a flat surface's at normal incidence, and the colour is that of its mirror reflection in daylight. They and ε are means over polarisations. The film is free-standing and has that mean ε, and the sunlight is AM1.5G. The sphere is far smaller than the wavelength, and a value for a range is a mean over photon energy. The dip is the lowest clear local minimum from 390 to 750 nm, and its place is only rough.", "The lowest plasmon is taken as the first energy at which ε₁ rises through zero with an ε₂ under 2, or under 5 if that zero is sharp. The strongest peak of energy loss can lie far higher. Over 8 eV ε₁ often grazes zero, so the plasmon can be many eV wide, and another zero could have counted. Its energy hasn't been tested against measurement."], "caution": "The crystal's structure or ground state is in some doubt; see the notes after the results.", "structure": {"cell": {"a": 7.348, "b": 4.316, "c": 7.451}, "sites": [["Ca", "4c", 0.0021, 0.25, 0.2059], ["Zn", "4c", 0.1795, 0.25, 0.5803], ["Si", "4c", 0.2885, 0.25, 0.9068]], "relaxed_in": "r²SCAN", "starting_structure": "a calculated one from the Open Quantum Materials Database"}, "values": {"unscreened_plasma_energy_of_free_electrons_eV": 1.89, "least_unscreened_plasma_energy_over_polarisations_eV": 1.58, "polarisation_of_plasmon_and_onset": "along b", "lowest_plasmon_eV": 13.97, "interband_onset_eV": null, "reflectance_percent": {"450 nm": 57, "550 nm": 55, "633 nm": 49, "650 nm": 49}, "permittivity_at_633_nm": {"ε1": 16, "ε2": 20}, "dip_in_reflectance": {"wavelength_nm": 660, "reflectance_percent": 49}, "interband_ε2": {"0.5 eV": 4.9, "0.75 eV": 2.6, "1 eV": 6.2, "1.25 eV": 11, "1.5 eV": 25, "2 eV": 21, "3 eV": 20, "5 eV": 5.8}, "colour_CIELAB": {"L*": 78, "a*": -3, "b*": -3, "C*": 4}, "sunlight_absorbed_by_an_opaque_piece_percent": 50, "daylight_through_a_10_nm_film_percent": 16, "width_of_hyperbolic_range_eV": 0.08, "absorption_of_a_small_sphere_in_water_um2_per_um3": {"400 to 700 nm": 9.5, "700 to 1350 nm": 2.2}, "mean_interband_ε2_from_800_to_2500_nm": 9.2}, "ground_state": {"method": "r²SCAN", "program": "dft", "energy_above_hull_meV_per_atom": 42, "magnetic_order": "none"}, "notes_on_the_results": {"notes": ["The free electrons' plasma energy is 1.89 eV (1.6 along a, 2.2 along b and 1.8 along c). The plasmon is given for light polarised along b, where the crystal conducts best. That polarisation's ε₁ first rises through zero at 0.60 eV, but with an ε₂ of 5.6 that is too damped to count as a plasmon. The lowest zero that is sharp, or has little loss, is the plasmon at 13.97 eV.", "Up to 8 eV, the mean ε₂ of the transitions between bands has local peaks of 27 at 1.6 eV and 28 at 2.4 eV. For light polarised along b, the ε₂ of the transitions between bands is already over 1 at 0.3 eV, the lowest energy that is looked at, so no onset is given. A clear window, in which it stays under 1 just above the plasmon, is looked for only where the plasmon lies under 5 eV.", "At 633 nm, depending on the polarisation, it reflects 51% along a, 47% along b and 49% along c, a contrast of 4 points.", "The absorption of a small sphere of it in water has no strong, clear peak between 0.5 and 5 eV, but rises to 92 μm² per μm³ by 5 eV. The sphere's plasmon needs ε₁ near −3.5 and a small ε₂.", "From 0.43 eV to 0.51 eV the crystal is hyperbolic: ε₁ is negative for one polarisation and positive for another, and in both larger in size than ε₂. The loss matters least at 0.46 eV, where ε is 10 + 7.1i along a, −16 + 12i along b and 0.36 + 9.7i along c. Its lower end is set by the positive ε₁, and just beyond it ε is 7.5 + 8.6i along a. Its upper end is set by the negative ε₁, and just beyond it ε is −7.8 + 8.5i along b.", "The remaining notes are on the crystal's structure and ground state.", "The crystal lies 42 meV per atom above another structure of this formula, one from the Materials Project in space group P6_3/mmc."]}, "run_times": {"this_property": ["r²SCAN single point with independent-particle optics (12 atoms, 250 k-points, 143 bands, k·p interpolation between the k-points): 3.1 min on 4 vCPUs (Intel Xeon)."]}}